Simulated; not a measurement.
{"formula": "LaYO3", "space_group": "Imma", "property": "lattice thermal conductivity", "of": {"temperature_K": 300}, "method": {"name": "harmonic phonons by finite displacements in r²SCAN", "program": "Our DFT code for the forces and phonopy 4.13 for the interpolation, with our own scripts for the force constants and sums", "known_error": "In our tests of r²SCAN, 11 of 136 crystals with a measured structure had an imaginary mode, and in 7 crystals whose lowest mode was at 20i to 73i cm⁻¹, VASP's lay within 9 cm⁻¹ of it."}, "notes": ["Wavevectors q are in the reciprocal axes of the conventional cell. After ≡ comes the shortest equivalent one.", "The remaining notes are on the crystal's structure and ground state.", "The gap in r²SCAN is typically 20 to 30% too narrow, by our tests."], "caution": "Some of these results are doubtful; see the notes after them.", "values": {"conductivity_W_per_m_K": null}, "structure": {"cell": {"a": 6.009, "b": 8.673, "c": 5.939}, "sites": [["La", "4e", 0, 0.25, 0.47], ["Y", "4a", 0, 0, 0], ["O", "4e", 0, 0.25, 0.8606], ["O", "8g", 0.25, 0.0808, 0.25]], "relaxed_in": "r²SCAN", "starting_structure": "a calculated one from the Alexandria database"}, "ground_state": {"method": "r²SCAN", "program": "our DFT code", "energy_above_hull_meV_per_atom": 53, "magnetic_order": "none"}, "notes_on_the_results": {"notes": ["No conductivity was calculated, since the Boltzmann equation needs every phonon to be real.", "There are imaginary modes at 3 of the 5 wavevectors that were calculated. The lowest calculated mode is 104i cm⁻¹ at the zone-boundary point q = (0, 0, 1) ≡ (0, 1, 0). It has 60% of its kinetic energy on O and 40% on La, and moves the atoms mostly along a. O moves furthest. So the crystal would distort at 0 K, unless zero-point motion prevents it. Heat can make such a structure stable, which harmonic phonons can't show.", "The remaining notes are on the crystal's structure and ground state.", "Another structure of this formula, one from the Materials Project in space group Pnma, lies 37 meV per atom below the crystal."]}, "run_times": {"this_property": ["Our DFT code, r²SCAN single point, 46 runs: from 10 s (10 atoms, 4×4×4 k-mesh) to 36 s (20 atoms, 32 k-points) on 4 vCPUs (AMD EPYC), summing to 19 min.", "Our DFT code, r²SCAN DFPT permittivity and Born charges with their ground state (10 atoms, 72 k-points, further k-points of its own for the field's response): 11 s on 16 vCPUs (AMD EPYC).", "phonopy, phonon spectrum and thermal properties from given force constants (10 atoms): 4 s on 4 vCPUs (Intel Xeon).", "phonopy, phonon density of states from given force constants (10 atoms): 3 s on 4 vCPUs (Intel Xeon).", "Together these used 78 vCPU-minutes."]}}